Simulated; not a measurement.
{"formula": "BaAg2GeF8", "space_group": "P2/m", "property": "Bader charges", "method": {"name": "r²SCAN, with Bader's analysis of the density", "program": "our DFT code", "known_error": "In our tests on over 100 crystals, our DFT code's and VASP's mean charges of an element differed by 0.01 e in the median, and by about 0.3 e at most, in perchlorates, where our DFT code's match a calculation with all the electrons."}, "notes": ["Sites are numbered by element in the order of the structure's list, and are given only where an element's atoms differ by 0.05 e or more.", "A Bader charge is not an oxidation state: in a salt it's usually smaller, and in an alloy it also counts how the atoms share the space.", "Our own script averages the atoms' charges, and gives any maximum of the density on a bond between two like atoms of a non-metal or metalloid to those atoms.", "The remaining notes are on the crystal's structure and ground state.", "r²SCAN puts Cu's and Ag's filled d levels too high, so such a compound's gap is typically 1 to 2 eV too narrow, and can close."], "structure": {"cell": {"a": 4.515, "b": 7.546, "c": 5.459, "beta": 98.75}, "sites": [["Ag", "2i", 0, 0.2561, 0], ["Ba", "1g", 0.5, 0, 0.5], ["Ge", "1h", 0.5, 0.5, 0.5], ["F", "2m", 0.0435, 0, 0.7584], ["F", "2n", 0.1518, 0.5, 0.2909], ["F", "4o", 0.375, 0.3253, 0.6883]], "relaxed_in": "r²SCAN", "starting_structure": "a calculated one from the Alexandria database"}, "values": {"mean_charges_e": {"Ag": 0.8, "Ba": 1.73, "Ge": 2.79, "F": -0.77}, "charges_of_unlike_sites_e": {"F1": -0.8, "F2": -0.74, "F3": -0.76}, "mean_basin_volumes_Å3": {"Ag": 20.8, "Ba": 24.8, "Ge": 5.5, "F": 13.9}}, "ground_state": {"method": "r²SCAN", "program": "our DFT code", "energy_above_hull_meV_per_atom": 87, "magnetic_order": "none"}, "run_times": {"this_property": ["Our DFT code, r²SCAN single point with Bader charges (12 atoms, 224 k-points): 21 s on 4 vCPUs (AMD EPYC)."]}}